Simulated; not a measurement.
{"formula": "SnSe", "space_group": "Pnma", "property": "relaxed structure and ground state", "method": {"name": "optB86b-vdW", "program": "VASP 6.6.1", "in_general": "The crystal is relaxed with density functional theory in VASP, a plane-wave PAW code, using optB86b-vdW, a nonlocal van der Waals functional, with spin. DFT starts from a learned potential's guess (PET-MAD or PET-OMat) where that lies near the starting structure, and from the starting structure too where the guess goes far. A few collinear magnetic orders are tried wherever a moment survives, and the relaxation keeps the starting symmetry unless such an order lowers it. All this is at 0 K, for perfectly ordered crystals, without zero-point energy, spin–orbit coupling or a Hubbard U. VASP gives the energies, forces and stresses, and our own optimiser moves the atoms and the cell, with the stress corrected for the finite cutoff."}, "values": {"volume_Å3_per_atom": 27.02, "density_g_per_cm3": 6.07, "formation_energy_eV_per_atom": -0.468, "band_gap_eV": 0.51, "least_direct_gap_eV": 0.69, "magnetic_order": "none"}, "structure": {"cell": {"a": 11.59, "b": 4.187, "c": 4.455}, "sites": [["Sn", "4c", 0.1186, 0.25, 0.1043], ["Se", "4c", 0.3562, 0.25, 0.024]], "relaxed_in": "optB86b-vdW", "starting_structure": "a calculated one from the Materials Project", "before_relaxation": {"space_group": "Pnma", "cell": {"a": 11.664, "b": 4.126, "c": 4.701}, "sites": [["Sn", "4c", 0.1188, 0.25, 0.1234], ["Se", "4c", 0.3514, 0.25, 0.0092]]}}, "notes_on_the_results": {"notes": ["Relaxed SnSe: space group Pnma, 8 atoms in the primitive cell, 27.02 Å³ per atom, 6.07 g/cm³", "Neighbours: Sn has 6 Se (3 at 2.78 to 2.82 and 3 at 3.34 to 3.46 Å) and 2 Sn at 3.58 Å [1 more Se at 4.13 Å]. Se has 6 Sn (3 at 2.78 to 2.82 and 3 at 3.34 to 3.46 Å).", "The strongest bonds, judged by their lengths, form layers, and the shortest contact between those is Sn–Se at 3.46 Å.", "Formation energy: −0.468 eV per atom, from white Sn (space group I4_1/amd; optB86b-vdW puts this form 23 meV per atom lower than grey Sn) and trigonal Se (space group P3_121).", "Magnetism: no moments survive from a start with parallel spins.", "Band gap (optB86b-vdW): 0.51 eV, indirect, from a point near k = (0, 0, 0.36) to a point near k = (0, 0.33, 0). The least direct gap is 0.69 eV, at a point near k = (0, 0.32, 0). Here k is in the reciprocal axes of the conventional cell."]}, "run_times": {"this_calculation": ["VASP, optB86b-vdW single point (8 atoms, 24 k-points, spin-polarised, light settings): 60 s on 16 vCPUs (Intel Xeon).", "The learned potential PET-OMat, finite-difference Hessian to precondition DFT's relaxation, 2 runs (8 atoms): 12 s each on 4 vCPUs (AMD EPYC).", "VASP, optB86b-vdW relaxation, 2 runs (8 atoms): 3.9 min (48 k-points, 6 steps) and 12 min (100 k-points, 4 steps) on 16 vCPUs.", "VASP, optB86b-vdW single point with band energies (8 atoms, 100 k-points, bands at 160 k-points): 3.1 min on 16 vCPUs (Intel Xeon).", "Together these used 5.4 vCPU-hours."]}}